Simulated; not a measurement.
{"material": "amorphous Si₃₆H₃₅C₂₉ at 2.078 g/cm³", "nominal_atomic_percent": {"C": 29.0, "H": 35.0, "Si": 36.0}, "how_its_cells_were_made": "Learned potentials (NEPs) cooled 6 melts of about 132 atoms (starting temperature 3200 to 3700 K) at 7.1 to 32 K/ps, at the stated density. Of several coolings of each, the amorphous one of lowest energy was annealed by the learned potential PET-MAD. The amorphous ones were 6 from the NEP fitted to PBEsol. VASP, in r²SCAN+rVV10 without spin, then relaxed each glass's atoms at 0 K. Springs hindered gas molecules from forming while it was hot. The density is an input. So fast a quench leaves far more dangling bonds than a real film has, and the composition may really crystallise or unmix.", "cell": "Number 4 of 6. One cell's values scatter about the glass's.", "atoms_in_the_cell": {"C": 38, "H": 46, "Si": 47}, "structure": {"method": "A learned potential's quench, last relaxed in r²SCAN+rVV10 by our DFT code.", "cubic_cell_side_angstrom": 11.336, "positions_angstrom": {"C": [[9.69, 0.44, 5.88], [7.9, 5.77, 11.2], [9.2, 3.34, 7.3], [7.72, 0.7, 0.53], [9.56, 7.62, 1.69], [7.06, 7.17, 6.47], [10.58, 1.62, 11.13], [8.05, 9.06, 10.31], [4.61, 10.89, 6.41], [6.88, 1.48, 6.68], [2.49, 9.13, 5.44], [7.71, 2.23, 3.61], [10.66, 4.38, 9.74], [10.52, 10.17, 0.68], [8.35, 6.05, 8.68], [2.18, 2.62, 10.52], [10.86, 2.57, 3.98], [11.19, 9.16, 3.84], [8.97, 4.77, 2.67], [4.78, 2.32, 5.28], [9.69, 8.69, 7.61], [9.04, 0.42, 8.86], [1.86, 0.84, 5.43], [7.31, 9.88, 7.29], [10.49, 7.46, 10.44], [5.84, 8.1, 9.42], [5.21, 8.5, 4.32], [7.57, 4.48, 5.28], [0.41, 1.85, 8.1], [3.84, 1.97, 8.01], [9.42, 0.05, 2.81], [6.12, 4.35, 7.66], [5.08, 3.62, 10.32], [8.38, 9.04, 4.49], [6.36, 11.31, 3.69], [4.36, 8.04, 7.22], [6.1, 0.25, 9.31], [7.93, 3.04, 9.91]], "H": [[4.15, 1.01, 10.84], [2.22, 2.49, 3.24], [5.09, 5.6, 5.44], [1.72, 7.24, 3.62], [3.29, 6.5, 5.07], [2.95, 5.15, 11.25], [3.06, 7.42, 9.68], [3.39, 8.6, 2.25], [0.23, 4.5, 7.07], [0.31, 5.22, 3.59], [2.14, 10.54, 3.01], [7.37, 10.99, 0.57], [0.28, 4.55, 10.24], [1.5, 1.37, 1.38], [0.44, 10.62, 7.22], [2.65, 10.15, 8.23], [0.46, 7.23, 5.65], [10.88, 9.82, 4.67], [6.89, 3.52, 1.09], [4.49, 6.48, 2.56], [7.18, 6.69, 3.96], [3.54, 4.59, 8.15], [5.65, 8.33, 1.53], [7.5, 9.54, 2.05], [9.63, 6.11, 6.34], [5.52, 9.95, 0.18], [1.05, 7.85, 1.23], [0.36, 6.79, 8.05], [3.62, 3.38, 1.41], [6.19, 4.43, 2.93], [0.92, 8.98, 8.87], [0.02, 10.3, 11.32], [0.65, 0.15, 2.49], [5.52, 1.94, 1.85], [0.17, 5.62, 1.02], [0.29, 10.91, 9.55], [0.57, 3.58, 1.22], [9.86, 6.78, 4.24], [7.33, 3.51, 5.73], [7.06, 6.7, 2.16], [1.74, 3.55, 5.29], [9.43, 3.77, 0.66], [9.12, 3.98, 1.93], [4.26, 3.02, 4.63], [1.88, 4.01, 8.2], [2.61, 1.62, 10.68]], "Si": [[4.78, 1.59, 9.63], [10.9, 3.57, 8.03], [6.18, 8.37, 7.53], [6.24, 9.78, 10.24], [3.6, 1.13, 6.28], [4.94, 10.4, 4.5], [9.71, 8.08, 3.54], [6.16, 11.29, 7.43], [9.48, 8.74, 0.14], [6.8, 1.29, 2.22], [10.81, 0.81, 9.43], [4.81, 4.84, 8.87], [2.11, 2.61, 8.64], [0.28, 0.61, 6.58], [3.38, 9.63, 7.04], [11.14, 8.01, 8.71], [9.54, 5.87, 10.05], [4.69, 7.95, 2.59], [0.85, 2.32, 0.46], [4.32, 7.18, 8.92], [7.87, 4.17, 8.37], [6.85, 4.05, 11.04], [10.97, 10.43, 2.5], [8.89, 9.9, 6.13], [9.32, 4.46, 5.8], [1.31, 2.39, 4.42], [6.36, 5.48, 6.2], [9.54, 0.45, 0.92], [3.48, 3.75, 11.31], [7.39, 7.2, 9.97], [8.71, 1.45, 7.17], [6.46, 1.5, 4.82], [8.35, 6.21, 1.63], [6.93, 7.9, 4.77], [2.62, 10.69, 4.39], [1.14, 8.13, 4.67], [10.46, 4.34, 3.78], [7.65, 1.14, 9.98], [3.87, 7.81, 5.44], [8.6, 9.86, 8.67], [7.51, 4.05, 3.52], [9.65, 3.16, 10.71], [9.49, 1.39, 4.09], [7.9, 10.33, 3.25], [11.2, 7.06, 0.82], [5.43, 2.75, 6.99], [8.73, 7.08, 7.24]]}}, "density": {"method": "It's an input.", "g_per_cm3": 2.08}, "pressure": {"method": "The static pressure at that density, in r²SCAN+rVV10 by our DFT code.", "known_error": "It was within 1.5 GPa of VASP's in 19 films. It depends on the quench, and isn't a prediction of a deposited film's stress.", "gpa": -1.3}, "thermal_conductivity": {"method": "Calculated by the harmonic theory of Allen and Feldman, in r²SCAN+rVV10 without spin, by our plane-wave PAW DFT code. That relaxed the cell's atoms again at its volume, to 0.003 eV/Å, and found its force constants by perturbation theory, at 500 eV and the k-point (¼, ¼, ¼). They were interpolated to 4×4×4 wavevectors, with the long-ranged forces of the Born charges. A mode's diffusivity sums its couplings to the others by the heat flux, and we gave that sum's delta function a Gaussian's standard deviation of 1.7 meV, which is four spacings of the lower half of the modes. The modes have Bose–Einstein statistics, and the structure is frozen at every temperature. Anharmonicity, the long free paths of sound waves, any electrons' heat and a film's interfaces are left out.", "known_error": "It failed its check, and can read far too low. For 17 films of silicon nitride, silicon and carbon at room temperature, it gave a median 0.7 of the measured value, and 0.4 to 1.0 for eight in ten. It told them apart no better than one constant does. Hydrogenated silicon came out at a third of the measured value, and a bulk diamond-like carbon at under a tenth. Three carbon films read 0.8 to 1.5 at room temperature, and 0.4 to 0.9 at 100 K.", "cautions": ["Some of these results are doubtful; see the notes after them."], "at_300_k_w_per_m_k": 0.752, "along_x_y_and_z_at_300_k_w_per_m_k": [0.708, 0.83, 0.717], "by_temperature_w_per_m_k": {"100 K": 0.319, "150 K": 0.477, "200 K": 0.594, "250 K": 0.683, "300 K": 0.752, "400 K": 0.845, "500 K": 0.901, "600 K": 0.937}, "notes_on_the_results": {"cautions": ["In this cell, halving or doubling the Gaussian changes the value at 100 K by 13%."]}}, "dielectric_response": {"method": "Perturbation theory in r²SCAN+rVV10 by our DFT code, on a shifted 2×2×2 mesh, with the ions' part from the harmonic modes at Γ. One soft mode can dominate that part in a cell.", "known_error": "These weren't checked against measurements, and defect levels in a quenched cell's gap can inflate them. In 16 cells the electronic constant was a median 7% above that of a method in VASP, and the static one 11%.", "electronic_dielectric_constant": 5.11, "static_dielectric_constant": 7.53, "mean_born_charges_e": {"C": -2.26, "H": -0.4, "Si": 2.22}}, "run_times": ["r²SCAN+rVV10 relaxation, perturbation theory with a field and Allen–Feldman sums in our DFT code (131 atoms): 791 s on 16 vCPUs (AMD EPYC)."]}